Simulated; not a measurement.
{"formula": "ZnS", "space_group": "P3m1", "property": "band gap under pressure", "method": {"name": "r²SCAN, from cells of slightly less and more volume with the shape and atoms relaxed, at 0 K", "program": "dft", "known_error": "In our tests of r²SCAN on nine mostly stiff crystals without moments, the gap's dE/d ln V was on average 1.0 eV from the measured one and its dE/dP 7 meV per GPa, though a soft crystal's error per GPa can be many times that."}, "notes": ["The remaining notes are on the crystal's structure and ground state.", "The gap in r²SCAN is typically 20 to 30% too narrow, by our tests."], "values": {"gap_slope_with_pressure_meV_per_GPa": 58.6, "gap_slope_with_log_volume_eV": -4.6, "least_direct_gap_slope_with_log_volume_eV": -4.6, "hydrostatic_bulk_modulus_GPa": 78.6}, "measured": ["Measured on ZnS (zincblende, F-43m): bulk modulus 77 GPa.", "Measured on ZnS (phase not stated): bulk modulus 77.6 GPa.", "Measured on ZnS (sphalerite, F-43m): bulk modulus 75.2 GPa.", "Measured on ZnS (sphalerite, F-43m): pressure slope of the gap 56 meV/GPa.", "Measured on ZnS (phase not stated): pressure slope of the gap 57 meV/GPa."], "structure": {"cell": {"a": 3.81, "c": 31.133}, "sites": [["Zn", "1a", 0, 0, 0], ["Zn", "1a", 0, 0, 0.2002], ["Zn", "1a", 0, 0, 0.4004], ["Zn", "1a", 0, 0, 0.7002], ["Zn", "1b", "1/3", "2/3", 0.1001], ["Zn", "1b", "1/3", "2/3", 0.5003], ["Zn", "1b", "1/3", "2/3", 0.8001], ["Zn", "1c", "2/3", "1/3", 0.3003], ["Zn", "1c", "2/3", "1/3", 0.6002], ["Zn", "1c", "2/3", "1/3", 0.9001], ["S", "1a", 0, 0, 0.0749], ["S", "1a", 0, 0, 0.2751], ["S", "1a", 0, 0, 0.4753], ["S", "1a", 0, 0, 0.7751], ["S", "1b", "1/3", "2/3", 0.1752], ["S", "1b", "1/3", "2/3", 0.5752], ["S", "1b", "1/3", "2/3", 0.8751], ["S", "1c", "2/3", "1/3", 0.3753], ["S", "1c", "2/3", "1/3", 0.6752], ["S", "1c", "2/3", "1/3", 0.975]], "relaxed_in": "r²SCAN", "starting_structure": "a calculated one from the Materials Project"}, "ground_state": {"method": "r²SCAN", "program": "dft", "energy_above_hull_meV_per_atom": 0, "band_gap_eV": 2.72, "magnetic_order": "none"}, "notes_on_the_results": {"notes": ["With 2% less and more volume (steps of 0.02 in ln V), and the shape and atoms relaxed, the pressure changes by +1.64 and −1.50 GPa, which is a bulk modulus of 78.6 GPa. Each 1% of volume changes a by 0.34% and c by 0.32%.", "The r²SCAN gap changes by +93 meV when squeezed and by −92 meV when stretched, so dE/d ln V is −4.60 eV and dE/dP is 58.6 meV per GPa.", "The gap stays direct, so the least direct gap has nearly the same slope."]}, "run_times": {"this_property": ["r²SCAN relaxation in a fixed cell, 5 runs (20 atoms, 144 k-points): from 11 s (1 step) to 24 s (4 steps) on 16 vCPUs (AMD EPYC), summing to 81 s.", "r²SCAN single point with band energies, 3 runs (20 atoms, 36 k-points, bands at 19 k-points): 20 to 24 s each on 4 vCPUs (AMD EPYC), summing to 67 s.", "Together these used 26 vCPU-minutes."]}}